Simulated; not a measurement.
{"formula": "SnBiSb", "space_group": "P3m1", "property": "electric field gradients and quadrupole couplings", "method": {"name": "r²SCAN+rVV10", "program": "dft", "known_error": "In our tests on 74 crystals, 83 quadrupole couplings of various elements lay typically 10% from the measured ones, and within 25% four times in five, though small ones can be far off."}, "notes": ["The gradients are for atoms at rest. Vzz is the tensor's principal value of largest size. A coupling is the size of eQVzz/h, for the isotope's tabulated quadrupole moment Q (Stone, IAEA, INDC(NDS)-0833, 2021, and for Bi arXiv:2503.19488). The gradients are calculated with harder PAW data than usual, which can change the gradients at elements other than Bi by about a tenth.", "Spin–orbit coupling is left out, which can move the gradients at and beside Sn, Bi and Sb. In our tests it moved some heavy elements' by next to nothing, and Bi's in Bi₂Se₃ by over half."], "caution": "Some of these results are doubtful; see the notes after them.", "values": {"sites": {"Sn": {"Vzz_1e21_V_per_m2": null}, "Bi": {"Vzz_1e21_V_per_m2": -0.58, "asymmetry": 0.0, "Vzz_axis": "along c", "isotope": "209Bi", "quadrupole_coupling_size_MHz": 5.88, "highest_NQR_line_MHz": 0.98}, "Sb": {"Vzz_1e21_V_per_m2": 1.86, "asymmetry": 0.0, "isotope": "121Sb", "quadrupole_coupling_size_MHz": 24.4, "highest_NQR_line_MHz": 7.33}}}, "structure": {"cell": {"a": 4.386, "c": 5.442}, "sites": [["Sn", "1a", 0, 0, 0], ["Bi", "1b", "1/3", "2/3", 0.3418], ["Sb", "1c", "2/3", "1/3", 0.6934]], "relaxed_in": "r²SCAN+rVV10", "starting_structure": "a calculated one from the Alexandria database"}, "ground_state": {"method": "r²SCAN+rVV10", "program": "dft", "energy_above_hull_meV_per_atom": 64, "magnetic_order": "none"}, "notes_on_the_results": {"notes": ["In 10²¹ V/m², Vzz comes out as −0.09 (asymmetry 0.00) at Sn. That isn't given as a value, since it changes much with the k-points.", "By Löwdin's projections, Bi's p orbital along the axis of Vzz holds 1.02 electrons, and the two across it 1.02 each on average. These counts move charge from anions to cations, so they compare only between sites with like neighbours, and to about 0.03 electron. In our tests an imbalance of under 0.2 electron followed the gradient poorly.", "At Sb, a coarser mesh of k-points may change the gradient by up to a quarter, or by 0.04 × 10²¹ V/m² where it is small."]}, "run_times": {"this_property": ["r²SCAN+rVV10 single point with electric field gradients, 2 runs (3 atoms, 800 eV cutoff): 31 s (4,500 k-points) and 58 s (12,348 k-points) on 16 vCPUs (AMD EPYC).", "r²SCAN+rVV10 single point (3 atoms, 2,250 k-points): 22 s on 4 vCPUs (AMD EPYC).", "Together these used 25 vCPU-minutes."]}}